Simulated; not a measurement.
{"material": "Mo5Si3", "structure_type": "W5Si3 type", "space_group": "I4/mcm (140)", "method": "Plane-wave PAW DFT, on a perfect, fully ordered crystal. r²SCAN, PBEsol and RPBE each relaxed it at 0 K within its space group, and searched its primitive cell for a lower electronic or magnetic state. Each keeps its own lattice. The main method is r²SCAN, whose lattice and moments any further method takes, with no such search. Spin–orbit coupling is left out unless it's named. Each film or square line is a flawless single crystal at 295 K, with the bulk's bands, and with walls that are assumed to scatter every electron diffusely. Grain boundaries, liners, surface states and confinement are left out, so the narrowest widths only show that model's limit. It's solved in the relaxation-time approximation, in which each state takes the transport time of the nearest patch of the Fermi surface in the bulk's full Boltzmann solution for scattering by phonons. A mean is over 192 evenly spread orientations, as for long grains in series.", "lab_check": "This model passed its lab check on elemental metals' films. With diffuse faces the main method differed from 16 measured rises in resistivity of thin single-crystal films, of 6 elemental metals and nearly all from one laboratory, by 39% on average (12 too low), where our limit for passing is 50%, and gave about half of the one magnet's. It differed from 12 less certain values by a factor of 1.5 on average. An earlier study of this model missed a stricter limit on more films. Lines are unchecked. No compound has a firm check.", "conventional_cell_by_method": {"r²SCAN": {"a_A": 9.6412, "c_A": 4.8938}, "PBEsol": {"a_A": 9.6048, "c_A": 4.871}, "RPBE": {"a_A": 9.7244, "c_A": 4.9428}}, "primitive_cell_in_r²SCAN": {"vectors_A": [[-4.8206, 4.8206, 2.4469], [4.8206, -4.8206, 2.4469], [4.8206, 4.8206, -2.4469]], "fractional_sites": [["Si", 0.8328, 0.6672, 0.5], ["Si", 0.3328, 0.8328, 0.1656], ["Si", 0.6672, 0.1672, 0.8344], ["Si", 0.1672, 0.3328, 0.5], ["Si", 0.75, 0.75, 0.0], ["Si", 0.25, 0.25, 0.0], ["Mo", 0.9231, 0.2239, 0.1471], ["Mo", 0.0769, 0.7761, 0.8529], ["Mo", 0.2239, 0.0769, 0.3008], ["Mo", 0.7761, 0.9231, 0.6992], ["Mo", 0.2761, 0.5769, 0.8529], ["Mo", 0.4231, 0.2761, 0.6992], ["Mo", 0.5769, 0.7239, 0.3008], ["Mo", 0.7239, 0.4231, 0.1471], ["Mo", 0.25, 0.75, 0.5], ["Mo", 0.75, 0.25, 0.5]]}, "largest_difference_from_a_fuller_solution_on_the_Cartesian_axes_at_5_to_20_nm_percent": {"r²SCAN": 0.6, "PBEsol": 1.0, "RPBE": 0.7, "r²SCAN with spin–orbit coupling": 0.7}, "widths_nm": [2, 3, 4, 5, 7, 10, 15, 20, 30, 50], "mean_resistivity_uohm_cm": {"r²SCAN": {"bulk": 42.5, "film": [81.2, 68.8, 62.3, 58.2, 53.5, 50.0, 47.3, 46.0, 44.8, 43.8], "line": [122.0, 95.3, 81.8, 73.7, 64.3, 57.4, 52.1, 49.5, 47.1, 45.2]}, "PBEsol": {"bulk": 43.8, "film": [81.9, 69.7, 63.2, 59.3, 54.7, 51.2, 48.6, 47.3, 46.1, 45.2], "line": [122.0, 95.5, 82.3, 74.3, 65.2, 58.4, 53.3, 50.8, 48.3, 46.5]}, "RPBE": {"bulk": 48.3, "film": [87.9, 75.1, 68.4, 64.2, 59.4, 55.9, 53.1, 51.8, 50.6, 49.6], "line": [129.0, 102.0, 88.1, 79.8, 70.3, 63.3, 58.0, 55.4, 52.9, 51.0]}, "r²SCAN with spin–orbit coupling": {"bulk": 44.1, "film": [83.5, 70.9, 64.2, 60.1, 55.4, 51.8, 49.1, 47.7, 46.5, 45.5], "line": [125.0, 97.7, 84.0, 75.8, 66.3, 59.3, 53.9, 51.3, 48.8, 46.9]}}, "least_and_most_of_the_orientations_tried_in_r²SCAN_uohm_cm": {"film": {"5 nm": [49.0, 65.3], "10 nm": [44.2, 56.4], "20 nm": [41.8, 52.0]}, "line": {"5 nm": [61.0, 81.8], "10 nm": [50.0, 64.2], "20 nm": [44.6, 55.8]}}, "by_top_face_in_r²SCAN_uohm_cm": {"(001), with the current along [100]": {"film": {"5 nm": 52.1, "10 nm": 45.6, "20 nm": 42.4}, "line": {"5 nm": 73.2, "10 nm": 55.5, "20 nm": 47.1}}, "(001), with the current at right angles to [100]": {"film": {"5 nm": 52.1, "10 nm": 45.6, "20 nm": 42.4}, "line": {"5 nm": 73.2, "10 nm": 55.5, "20 nm": 47.1}}, "(100), with the current along [001]": {"film": {"5 nm": 65.3, "10 nm": 56.4, "20 nm": 52.0}, "line": {"5 nm": 81.6, "10 nm": 64.2, "20 nm": 55.8}}, "(100), with the current at right angles to [001]": {"film": {"5 nm": 60.6, "10 nm": 49.6, "20 nm": 44.2}, "line": {"5 nm": 73.2, "10 nm": 55.5, "20 nm": 47.1}}, "(110), with the current along [001]": {"film": {"5 nm": 64.7, "10 nm": 56.1, "20 nm": 51.9}, "line": {"5 nm": 81.5, "10 nm": 64.1, "20 nm": 55.7}}, "(110), with the current at right angles to [001]": {"film": {"5 nm": 49.0, "10 nm": 44.2, "20 nm": 41.8}, "line": {"5 nm": 61.0, "10 nm": 50.0, "20 nm": 44.6}}, "(101), with the current along [11-1]": {"film": {"5 nm": 54.8, "10 nm": 47.4, "20 nm": 43.8}, "line": {"5 nm": 65.2, "10 nm": 52.6, "20 nm": 46.3}}, "(101), with the current at right angles to [11-1]": {"film": {"5 nm": 54.6, "10 nm": 47.2, "20 nm": 43.6}, "line": {"5 nm": 65.0, "10 nm": 52.3, "20 nm": 46.1}}, "(111), with the current along [10-1]": {"film": {"5 nm": 57.3, "10 nm": 49.0, "20 nm": 45.0}, "line": {"5 nm": 76.3, "10 nm": 58.0, "20 nm": 49.2}}, "(111), with the current at right angles to [10-1]": {"film": {"5 nm": 55.3, "10 nm": 47.7, "20 nm": 44.0}, "line": {"5 nm": 74.2, "10 nm": 56.7, "20 nm": 48.3}}}, "mean_resistivity_of_a_10_nm_line": {"range_across_methods_as_percent_of_their_mean": 9.9, "over_copper's_in_the_same_functional": {"r²SCAN": 7.07, "PBEsol": 7.28, "RPBE": 7.29, "r²SCAN with spin–orbit coupling": 7.3}}, "mean_resistivity_of_a_5_nm_line": {"range_across_methods_as_percent_of_their_mean": 8.1, "over_copper's_in_the_same_functional": {"r²SCAN": 5.08, "PBEsol": 5.18, "RPBE": 5.17, "r²SCAN with spin–orbit coupling": 5.22}}, "run_times": ["r²SCAN relaxation of the crystal, with a search for lower electronic states, in the DFT code (16 atoms): 53 s on one H200.", "PBEsol relaxation of the crystal, with a search for lower electronic states, in the DFT code (16 atoms): 477 s on 32 vCPUs (Intel Xeon).", "RPBE relaxation of the crystal, with a search for lower electronic states, in the DFT code (16 atoms): 361 s on 32 vCPUs (AMD EPYC).", "r²SCAN phonons and phonon-limited resistivity, in the DFT code (16 atoms): 4,683 s on 32 vCPUs (AMD EPYC).", "PBEsol phonons and phonon-limited resistivity, in the DFT code (16 atoms): 6,830 s on 32 vCPUs (AMD EPYC).", "RPBE phonons and phonon-limited resistivity, in the DFT code (16 atoms): 4,002 s on 32 vCPUs (AMD EPYC).", "phonons and phonon-limited resistivity in the DFT code, with no result as it passed its time limit: 18,004 s on 32 vCPUs (Intel Xeon).", "r²SCAN with spin–orbit coupling phonons and phonon-limited resistivity, in the DFT code (16 atoms): 1,350 s on one H200."]}